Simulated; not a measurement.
{"formula": "MgZr3N", "space_group": "Pm-3m", "property": "phonon-limited electrical resistivity", "method": {"name": "Harmonic phonons and their coupling to the electrons by linear response in r²SCAN, without spin–orbit coupling, and then the Boltzmann equation, whose result our own script scales to the converged plasma energy", "program": "dft", "known_error": "In our tests it gave 0.35 to 1.6 times the measured resistivities of 37 compounds, and typically 0.85 times."}, "notes": ["The mesh of phonons stands for a supercell 14 Å wide. The electrons' smearing of 0.4 eV, with which the phonons were calculated, can hide a weak charge-density wave. For the sums over the Fermi surface, the phonons and their coupling were interpolated onto a much denser mesh.", "The wire is a square one along an edge of the cubic cell, whose walls scatter every electron diffusely. Wires in other directions may differ: in our two tests on cubic metals, they gave up to 7% more in NiAl, and about twice as much in ReO₃.", "In our tests on 20 superconductors, λ in r²SCAN was typically 1.5 times the value inferred from experiment."], "caution": "Some of these results are doubtful; see the notes after them.", "structure": {"cell": {"a": 4.518}, "sites": [["Mg", "1a", 0, 0, 0], ["Zr", "3c", 0, 0.5, 0.5], ["N", "1b", 0.5, 0.5, 0.5]], "relaxed_in": "r²SCAN", "starting_structure": "a calculated one, made by putting other elements into a structure from the Materials Project or the Crystallography Open Database and relaxing it with the learned potential PET-OMat"}, "values": {"resistivity_300K_microohm_cm": 33, "resistivity_rise_300K_percent_per_K": 0.38, "resistivity_77K_microohm_cm": 4.9, "resistivity_of_8nm_wire_along_best_of_three_axes_300K_microohm_cm": 56, "current_weighted_mean_free_path_300K_nm": 5.1, "drude_lifetime_300K_fs": 11, "electronic_thermal_conductivity_by_wiedemann_franz_300K_W_per_m_K": 22, "plasma_energy_eV": 3.7, "root_mean_square_fermi_speed_1e6_m_per_s": 0.46, "states_of_both_spins_at_fermi_level_per_eV_per_atom": 0.45, "electron_phonon_coupling_lambda": 0.38, "transport_electron_phonon_coupling": 0.41, "phonon_energy_below_which_half_of_the_transport_coupling_lies_meV": 18, "phonon_energy_below_which_half_of_the_resistivity_at_77K_lies_meV": 15}, "ground_state": {"method": "r²SCAN", "program": "dft", "energy_above_hull_meV_per_atom": 34, "magnetic_order": "none"}, "notes_on_the_results": {"notes": ["In μΩ cm, the resistivity is 1207 times the transport coupling, λ_tr, over the square of the plasma energy in eV, times 0.93 for how fully 300 K excites the phonons, and times 0.99 for the rest: the current favours the states that scatter least, and the bands change within kT of the Fermi level. The rise with temperature and the value at 77 K are by Ziman's formula, which at 77 K lay 10 to 80% above the full Boltzmann equation in our tests.", "The mean free path isn't scaled to the converged plasma energy, and its convergence with the mesh for the Fermi surface wasn't checked. With an eighth of the points on the mesh for the Fermi surface, the resistivity comes out within 1%, and the wire's differs by under 1%. The full mesh's density of states is within 3% of the converged one. The phonons' own mesh wasn't refined. The phonons were calculated directly at none of the wavevectors that would double the primitive cell, so an instability there could be missed."]}, "run_times": {"this_property": ["r²SCAN single point, 2 runs (5 atoms): 4 s (5×5×5 k-mesh) and 6 s (11×11×11 k-mesh) on 4 vCPUs (Intel Xeon Platinum 8488C).", "r²SCAN relaxation (5 atoms, 500 k-points, 2 steps): 5 s on 4 vCPUs (Intel Xeon 6975P-C).", "r²SCAN DFPT electron–phonon coupling with its ground state, Boltzmann resistivity and Eliashberg equations (5 atoms, 9×9×9 k-mesh, 3×3×3 q-mesh, 22×22×22 fine k- and q-mesh): 3.7 min on 16 vCPUs (AMD EPYC).", "Together these used 60 vCPU-minutes."]}}